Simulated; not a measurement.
{"formula": "YCo2NiGa4", "space_group": "R-3m", "property": "magnetocrystalline anisotropy and orbital moments", "method": {"name": "r²SCAN with spin–orbit coupling, in the projected form, by second variation, summed by tetrahedra", "program": "dft", "known_error": "On 20 ferromagnetic metals in our tests, given their measured structures and orders, it had the measured easy direction for 16 and the anisotropy constant within a factor of two for 10, but another order can reverse its sign. r²SCAN has no unique form for spins that can tilt. On 60 random magnets with small cells, in the DFT code but with smearing, older PAW data and coarser k-meshes, the spin–orbit part in its multicollinear form, which we trust less, differed from the projected form's by a median of 21%, and had the other sign for 6. In the projected form, second variation came within 10% of self-consistent runs for 56 of the 58 of those that had both."}, "notes": ["The anisotropy is for 0 K, and includes the dipolar energy. We haven't tested the orbital moments against measurements.", "The remaining notes are on the crystal's structure and ground state.", "r²SCAN puts the magnetic metals Cr, Fe and Co too low in energy beside many of their compounds, so one that has been made can seem unstable, most of all where that element is among its competing phases.", "r²SCAN can give a metal moments that are too large, or that the real one lacks, and can choose the wrong order."], "caution": "The crystal's structure or ground state is in some doubt; see the notes after the results.", "values": {"anisotropy_constant_MJ_per_m3": 0.15, "anisotropy_energy_meV_per_magnetic_atom": 0.058, "easy_axis": "[0.50 1 0.06]", "hard_axis": "[0.50 1 −0.33]", "direction_is_clear_of_the_k_point_error": true, "orbital_moments_μB": {"spins along [0.50 1 0.06]": {"Y": -0.004, "Co": 0.066}, "spins along a": {"Y": 0.0, "Co": 0.068}}}, "structure": {"cell": {"a": 4.044, "c": 25.611}, "sites": [["Y", "3a", 0, 0, 0], ["Co", "6c", 0, 0, 0.2309], ["Ni", "3b", 0, 0, 0.5], ["Ga", "6c", 0, 0, 0.1318], ["Ga", "6c", 0, 0, 0.4043]], "relaxed_in": "r²SCAN", "starting_structure": "a calculated one from the Alexandria database"}, "ground_state": {"method": "r²SCAN", "program": "dft", "energy_above_hull_meV_per_atom": 84, "magnetic_order": "antiferromagnetic"}, "notes_on_the_results": {"notes": ["In the calculated order, spins are opposed in 2/3 of the Co–Co pairs at 4.04 Å and in none at 5.71 Å. The real crystal's pattern can be another.", "Spin–orbit coupling is added to the collinear state by second variation. In r²SCAN the spin moments within atomic spheres are Co ±1.29, Ni ±0.07 μB.", "The easiest direction is [0.50 1 0.06]. Spins along a cost 0.058 meV per magnetic atom more, and along [0.50 1 −0.33], the hardest, 0.060. The barrier between the first two is K = 0.152 MJ/m³, to within about 0.010 from the k-points and how they are summed. The order has less symmetry than the crystal, and this is for the domain whose spins are reversed by the shortest step along [110] and kept by that along a.", "In meV per magnetic atom, the energy along a less that along [0.50 1 0.06] is made of +0.056 from spin–orbit coupling in second variation with smearing, +0.005 from removing the smearing and −0.003 from the dipolar fields between the atoms (without a sample's shape). Half the change in each element's spin–orbit energy is Y −0.001, Co +0.035, Ni +0.014, Ga +0.006. That splits what two elements cause together equally between them, and would add up to the first part if second order were exact.", "Orbital moments are means over a site's atoms, projected on orthogonalised (Löwdin) atomic orbitals, in second variation, and positive where parallel to the atom's spin.", "The dipolar part is summed over the spin density of the run without spin–orbit coupling. It leaves out each atom's field on itself, taking an atom to be all the points that lie nearest to it. With touching spheres as the atoms, it would be −0.004 meV per magnetic atom, in place of −0.003.", "In its projected form, r²SCAN sees the spin density only along the direction that is being tested, so a tilt of the spins away from that direction has no exchange field.", "The finest k-mesh has 1,512 points. The directions' energies are summed on it by tetrahedra, which have no smearing but converge more slowly with the k-mesh. The density, the spin and orbital moments and the elements' shares have a Gaussian smearing of 0.1 eV. The PAW data and the cutoff, of 561 eV, are the defaults of the DFT code.", "The remaining notes are on the crystal's structure and ground state.", "In its magnetic order, a distortion strains the crystal by up to 0.6%, which is averaged out in the structure that is given."]}, "run_times": {"this_property": ["r²SCAN single point (16 atoms, 189 k-points, spin-polarised): 51 s on 8 vCPUs (Intel Xeon).", "NumPy and SciPy, dipolar sum over the spin density: 7 s on 8 vCPUs (Intel Xeon).", "r²SCAN single point with force-theorem magnetic anisotropy, continued from the converged state (16 atoms, 189 k-points, 1,512-point k-mesh for the non-self-consistent bands, spin-polarised): 9.2 min on 8 vCPUs (Intel Xeon).", "Together these used 81 vCPU-minutes."]}}